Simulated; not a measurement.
{"formula": "TiNiSb", "space_group": "F-43m", "property": "plasma frequency and Fermi velocity", "method": {"name": "r²SCAN", "program": "The DFT code and BoltzTraP2 26.3.1", "known_error": "In our tests on 28 metals, its plasma frequencies missed the measured ones by 13% in the median and were mostly too high, most of all in the magnets Fe and FeSn, at 1.7 and 2.6 times the measured."}, "notes": ["BoltzTraP2 interpolated the bands from 512 irreducible k-points. The sums over the Fermi surface are at 300 K, without spin–orbit coupling, averaged over magnetic domains. The plasma frequency is Drude's, unscreened. All electrons are taken to have one mean free path λ, which isn't calculated. Correlations that make electrons heavier are left out.", "These are the figures of the magnetic order that is given, and can change much with that order."], "caution": "The crystal's structure or ground state is in some doubt; see the notes after the results.", "structure": {"cell": {"a": 5.917}, "sites": [["Ti", "4a", 0, 0, 0], ["Ni", "4c", 0.25, 0.25, 0.25], ["Sb", "4b", 0.5, 0.5, 0.5]], "relaxed_in": "r²SCAN", "starting_structure": "a measured one from the Crystallography Open Database"}, "values": {"plasma_frequency_eV": 2.3, "rms_fermi_velocity_1e5_m_per_s": 2.19, "resistivity_times_mean_free_path_1e-16_ohm_m2": 21.8}, "ground_state": {"method": "r²SCAN", "program": "dft", "energy_above_hull_meV_per_atom": 52, "magnetic_order": "antiferromagnetic"}, "notes_on_the_results": {"notes": ["The remaining notes are on the crystal's structure and ground state.", "Learned potentials relaxed some other structures of this formula and put them higher, and DFT didn't calculate them, so one may still be lower.", "DFT often gives a metal weak moments that the real one lacks, so this one's may not be real."]}, "run_times": {"this_property": ["r²SCAN single point with band energies, 5 runs (6 atoms, 2,048 k-points, spin-polarised): from 31 s (bands at 98 k-points) to 55 s (bands at 512 k-points) on 16 vCPUs (AMD EPYC), summing to 3.7 min.", "BoltzTraP2, band interpolation and Boltzmann transport, 3 runs (6 atoms, 8 bands): from 5 s (98 irreducible k-points) to 5 s (512 irreducible k-points) on 4 vCPUs (AMD EPYC), summing to 15 s.", "Together these used 60 vCPU-minutes."]}}